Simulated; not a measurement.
{"reaction": "AsBr3 + NH3 → AsBr2(NH2) + HBr", "what": "Exchange of Br in arsenic tribromide with NH3, in the gas", "ligands": {"NH2": "amido"}, "about": "Each species is calculated as one uncharged molecule in vacuum, in its lowest form found, whatever its form in a real solid, liquid or vapour. Molecules are chosen to fill series, and some have never been made.", "series": ["Exchange of Br in MBr3 with NH3, in the gas", "Exchange of X in AsX3 with NH3, in the gas"], "method": {"program": "The DFT code, in Gaussian basis sets, with all electrons and scalar relativity (X2C).", "structures": "Shapes, conformers and spins were searched with the learned potential OrbMol-v2. The lowest few of each spin were then relaxed in PBE0-D3(BJ), which also gave the harmonic vibrations. That used x2c-TZVPPall on C and H, and the energies' basis on other atoms.", "energies": "Single points on those structures, each with a search for lower electronic states, in x2c-TZVPPall (quadruple zeta from K on) with added diffuse functions, and with no counterpoise correction. Open shells are unrestricted, and so is a singlet where that lowers it. Each species has the spin that is lowest in ωB97M-V, which is the main method. ωB97M(2) is a double hybrid.", "CCSD(T)": "On restricted Hartree–Fock orbitals, in x2c-TZVPPall, plus MP2's change on going to x2c-QZVPPall with added diffuse functions. Hf to Hg instead have cc-pwCVTZ-PP and cc-pwCVQZ-PP, with core potentials. The valence is correlated, with any shells just under it, and the rest is frozen. It isn't extrapolated to a complete basis.", "thermal_terms": "An ideal gas at 1 bar, of rigid rotors with PBE0-D3(BJ)'s unscaled harmonic vibrations. The entropy of modes under about 100 cm⁻¹ is damped by Grimme's formula. Only one conformer counts, so entropies and free energies of floppy molecules are rough. All the methods share these terms, and the spin–orbit shift.", "charges_and_bond_orders": "Intrinsic charges and spin populations come from the DFT code's own form of intrinsic atomic orbitals, and bond orders are Wiberg–Mayer indices in similar orbitals.", "spin_orbit_coupling": "Only degenerate radicals' first-order lowering is counted, from their PBE0 orbitals, or for a free atom from the DFT code's built-in PBE atom."}, "check_against_measurements": "This reaction counts as unchecked, as the check had too few cases like it. On 30 measured exchange enthalpies (nearly all the mean, per ligand, of replacing all of a centre's halides, methyls or hydrides with HF or water), ωB97M-V is off by a mean of 5 kJ/mol (11%), and passes the marks that were set beforehand.", "check_of_the_search": "Of 139 random reactions that were searched again, with 2.5 times the effort and other random starts, 0 of 263 species and 2 of 32 saddles came out over 4 kJ/mol lower. The largest fall in a barrier was 41 kJ/mol (13%). The reaction enthalpies moved by a mean of 0.1 kJ/mol (0.04%). That leaves out 1 whose repeat hadn't ended.", "products_less_reactants": {"enthalpy_at_298_K_kJ_per_mol": {"ωB97M-V": 43.3, "PBE0-D3(BJ)": 51.3, "r²SCAN-D4": 50.3, "ωB97M(2)": 44.1, "CCSD(T)": 43.3}, "agreement": "The 5 values agree on its sign. They span 8 kJ/mol, or 18% of ωB97M-V's.", "its_parts_kJ_per_mol": {"ωB97M-V electronic energy": 52.8, "spin–orbit shift": 0.0, "PBE0-D3(BJ) zero-point energy": -8.5, "heating to 298 K": -1.0}, "PBE0-D3(BJ)_entropy_at_298_K_J_per_mol_K": 11, "ωB97M-V_Gibbs_energy_at_1_bar_kJ_per_mol": {"298 K": 40, "500 K": 37, "700 K": 33}, "D3(BJ)_dispersion's_part_of_PBE0's_value_kJ_per_mol": 0.8}, "barrier": {"path": "One step, in the reactant's spin, in which one molecule of the co-reactant binds to the centre, and passes a hydrogen to the leaving ligand's donor atom. No other mechanism was searched, and one may be faster. Any complex of the two reactants isn't calculated here. Where a Lewis acid meets a base such as NH3 or H2O, the barrier from their complex can be higher by 100 kJ/mol or more.", "search": "It's the lowest found in 16 tries with the learned potential OrbMol-v2, refined in PBE0-D3(BJ). It was followed downhill to both sides in PBE0-D3(BJ) too.", "check_against_measurements": "This kind of step is unchecked, as the check had no such case. A check on 9 measured activation energies (of β-hydride elimination from alkyls of B, Al and Ga, and of the decay of SiH4, Si2H6 and GeH4) missed its marks, as only 5 gave a saddle in PBE0. With ωB97M-V added for such saddles, 9 of the same cases give one, and ωB97M-V is off by a mean of 10 kJ/mol (6.3%), and most on Si2H6, whose saddle lies under its products. Its changes between like molecules are 83% off, and too few are clear for a verdict.", "notes": ["In enthalpy the saddle lies below the separate products, so parting those takes more than this barrier."], "from_the_separate_reactants_to_the_saddle_without_tunnelling": {"enthalpy_at_298_K_kJ_per_mol": {"ωB97M-V": 38.6, "PBE0-D3(BJ)": 31.0, "r²SCAN-D4": 28.9, "ωB97M(2)": 38.1, "CCSD(T)": 36.9}, "agreement": "The 5 values agree on its sign. They span 10 kJ/mol, or 25% of ωB97M-V's.", "its_parts_kJ_per_mol": {"ωB97M-V electronic energy": 49.2, "spin–orbit shift": 0.0, "PBE0-D3(BJ) zero-point energy": -5.7, "heating to 298 K": -4.9}, "PBE0-D3(BJ)_entropy_at_298_K_J_per_mol_K": -140, "ωB97M-V_Gibbs_energy_at_1_bar_kJ_per_mol": {"298 K": 80, "500 K": 110, "700 K": 139}, "D3(BJ)_dispersion's_part_of_PBE0's_value_kJ_per_mol": -8.7}, "saddle_in_PBE0-D3(BJ)": {"imaginary_wavenumber_cm⁻¹": 325, "breaking": [{"bond": "N–H", "length_Å": 1.409, "order": 0.34}, {"bond": "As–Br", "length_Å": 3.501, "order": 0.05}], "forming": [{"bond": "Br–H", "length_Å": 1.598, "order": 0.6}, {"bond": "As–N", "length_Å": 1.896, "order": 0.84}], "moving_hydrogen's_intrinsic_charge_e": 0.21, "centre's_intrinsic_charge_e": 0.78, "atoms_Å": "As 0.000 0.000 0.000; Br -0.228 3.372 -0.915; Br 2.208 -0.133 -0.696; Br -0.631 -2.265 -0.108; N -0.656 0.532 -1.697; H -0.483 1.921 -1.533; H -0.139 0.106 -2.459; H -1.642 0.307 -1.794"}}, "rates": {"method": "Transition-state theory for this one path, with no tunnelling or recrossing, for a free precursor molecule in 100 Pa of the co-reactant. It's capped where the step or its reverse would outrun the collisions of hard spheres 5 Å across. Where the two bind by over about 90 kJ/mol, most of the precursor can be held as their complex, and reacts more slowly than this. It's the forward rate alone, in the high-pressure limit, so a small molecule at a reactor's pressure can be far slower, and a surface far faster. The rates aren't checked against measurements, and an error of 10 kJ/mol changes one 8-fold at 300 °C. The methods share their entropies, whose error can be tenfold too, and isn't in the spread.", "200 °C": {"log10_of_the_rate_per_s": {"ωB97M-V": -1.7, "PBE0-D3(BJ)": -0.8, "r²SCAN-D4": -0.6, "ωB97M(2)": -1.6, "CCSD(T)": -1.5}, "spread_across_methods_in_powers_of_ten": 1.1, "in_ωB97M-V": {"set_by": "the saddle", "ΔH_kJ_per_mol": 39, "log10_of_the_prefactor_of_exp(−ΔH/RT)_per_s": 2.6}}, "300 °C": {"log10_of_the_rate_per_s": {"ωB97M-V": -0.9, "PBE0-D3(BJ)": -0.2, "r²SCAN-D4": 0.0, "ωB97M(2)": -0.9, "CCSD(T)": -0.7}, "spread_across_methods_in_powers_of_ten": 0.9, "in_ωB97M-V": {"set_by": "the saddle", "ΔH_kJ_per_mol": 40, "log10_of_the_prefactor_of_exp(−ΔH/RT)_per_s": 2.7}}, "400 °C": {"log10_of_the_rate_per_s": {"ωB97M-V": -0.3, "PBE0-D3(BJ)": 0.3, "r²SCAN-D4": 0.4, "ωB97M(2)": -0.3, "CCSD(T)": -0.2}, "spread_across_methods_in_powers_of_ten": 0.8, "in_ωB97M-V": {"set_by": "the saddle", "ΔH_kJ_per_mol": 41, "log10_of_the_prefactor_of_exp(−ΔH/RT)_per_s": 2.8}}}, "species": [{"species": "AsBr3", "name": "arsenic tribromide", "formula": "AsBr3", "spin": "singlet", "starts_relaxed": {"by the learned potential": 16, "by DFT, until clearly higher": 3}, "in_PBE0-D3(BJ)": {"bonds_to_the_centre": [{"ligand": "Br", "count": 3, "distances_Å": {"As–Br": 2.331}, "bond_order": 0.95, "relaxed_force_constant_N_per_m": 186, "ligand's_intrinsic_charge_e": -0.2}], "angles_degrees": {"Br–As–Br": [100]}, "centre's_charge_e": {"intrinsic": 0.61, "Bader": 1.06}, "dipole_moment_D": 1.19, "highest_filled_level_eV": -8.14, "orbital_gap_eV": 5.68, "zero_point_energy_kJ_per_mol": 7.1, "entropy_at_298_K_J_per_mol_K": 359, "strongest_harmonic_infrared_bands_[cm⁻¹,km/mol]": [[288, 119]], "atoms_Å": "As 0.000 0.000 0.000; Br 0.024 1.565 -1.727; Br 1.492 0.997 1.488; Br 1.365 -1.654 -0.912"}}, {"species": "NH3", "name": "ammonia", "formula": "H3N", "smiles": "N", "spin": "singlet"}, {"species": "AsBr2(NH2)", "name": "aminodibromoarsine", "formula": "H2AsBr2N", "spin": "singlet", "starts_relaxed": {"by the learned potential": 24, "by DFT, until clearly higher": 3}, "in_PBE0-D3(BJ)": {"bonds_to_the_centre": [{"ligand": "Br", "count": 1, "distances_Å": {"As–Br": 2.333}, "bond_order": 0.94, "relaxed_force_constant_N_per_m": 190, "ligand's_intrinsic_charge_e": -0.23}, {"ligand": "Br", "count": 1, "distances_Å": {"As–Br": 2.378}, "bond_order": 0.85, "relaxed_force_constant_N_per_m": 158, "ligand's_intrinsic_charge_e": -0.3}, {"ligand": "NH2", "count": 1, "distances_Å": {"As–N": 1.815}, "bond_order": 1.01, "relaxed_force_constant_N_per_m": 313, "ligand's_intrinsic_charge_e": -0.24}], "angles_degrees": {"Br–As–Br": [99], "Br–As–N": [95, 103]}, "centre's_charge_e": {"intrinsic": 0.76, "Bader": 1.25}, "dipole_moment_D": 2.18, "highest_filled_level_eV": -7.9, "orbital_gap_eV": 5.98, "zero_point_energy_kJ_per_mol": 73.3, "entropy_at_298_K_J_per_mol_K": 364, "strongest_harmonic_infrared_bands_[cm⁻¹,km/mol]": [[273, 44], [295, 35], [585, 243], [1561, 38], [3643, 32]], "atoms_Å": "As 0.000 0.000 0.000; Br 1.776 1.255 0.845; Br -1.242 1.735 -1.049; N 0.944 -0.729 -1.369; H 0.352 -1.217 -2.030; H 1.559 -0.090 -1.856"}}, {"species": "HBr", "name": "hydrogen bromide", "formula": "HBr", "smiles": "Br", "spin": "singlet"}], "run_times": ["search over shapes, conformers and spins, with the learned potential OrbMol-v2, 4 runs (2 to 6 atoms): 10 to 25 s each on 4 vCPUs (AMD EPYC).", "PBE0-D3(BJ) relaxations and vibrations, in the DFT code, 4 runs (2 to 6 atoms): 6 to 437 s each on 4 vCPUs (AMD EPYC).", "single points in four functionals, with PBE0's charges and bond orders, in the DFT code, 5 runs (2 to 8 atoms): 10 to 154 s each on 4 vCPUs (AMD EPYC).", "CCSD(T) in a triple-zeta basis, and MP2 in a quadruple-zeta one, in the DFT code, 2 runs (4 to 8 atoms): 25 to 70 s each on 16 vCPUs (AMD EPYC).", "CCSD(T) in a triple-zeta basis, and MP2 in a quadruple-zeta one, in the DFT code, 2 runs (2 to 4 atoms): 3 s each on 4 vCPUs (AMD EPYC).", "CCSD(T) in a triple-zeta basis, and MP2 in a quadruple-zeta one, in the DFT code (6 atoms): 60 s on 8 vCPUs (AMD EPYC).", "search for the saddle point, with the learned potential OrbMol-v2 (8 atoms): 89 s on 4 vCPUs (AMD EPYC).", "PBE0-D3(BJ) saddle search and vibrations, in the DFT code (8 atoms): 647 s on 4 vCPUs (AMD EPYC)."]}